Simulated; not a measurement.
{"formula": "TeO2", "space_group": "P4_12_12", "property": "point defect", "of": {"defect": "C on O's site"}, "method": {"name": "HSE06 supercell at one k-point, with the atoms held where r²SCAN left them after a search in PBEsol, and corrected for its size", "program": "VASP 6.6.1, with our DFT code for the band gap and the permittivities, and pydefect 0.10.1 for the correction", "known_error": "Only two deep acceptors' levels were checked, which were 0.06 and 0.13 eV deeper than measured."}, "notes": ["Charges from +4 to −2 were calculated, in a supercell of 48 atoms whose images lie 9.7 Å apart. There, at one mean-value k-point, away from Γ, VASP relaxed 21 defect structures with PBEsol, and then, with r²SCAN, the best at each charge that the defect held. A relaxation stops, often at its first step in the second functional, once it is predicted to gain under 4 meV more in the first or 8 meV in the second, and that gain is counted. One that runs out of steps may have up to 50 meV left. The size correction (after Kumagai and Oba) uses a static permittivity of 20 to 24 by axis.", "The remaining notes are on the crystal's structure and ground state.", "The gap in r²SCAN is typically 20 to 30% too narrow, by our tests."], "caution": "Some of these results are doubtful; see the notes after them.", "values": {"host_band_gap_eV": 4.16, "stable_charges": null, "transition_levels": [{"charges": "+4/+2", "above_valence_band_eV": 1.36, "below_conduction_band_eV": 2.79}, {"charges": "+2/-2", "above_valence_band_eV": null, "below_conduction_band_eV": null}]}, "structure": {"cell": {"a": 4.845, "c": 7.704}, "sites": [["Te", "4a", 0.0299, 0.0299, 0], ["O", "8b", 0.1388, 0.262, 0.184]], "relaxed_in": "r²SCAN", "starting_structure": "a measured one from the Crystallography Open Database"}, "ground_state": {"method": "r²SCAN", "program": "our DFT code", "energy_above_hull_meV_per_atom": 0, "magnetic_order": "none"}, "notes_on_the_results": {"notes": ["VASP then ran HSE06 on six of the defect's structures and on the perfect cell, with the atoms held. Those are the states that were stable in r²SCAN or might become so, and the hybrid hasn't tested any other charge. The valence-band top is the perfect cell's highest level, moved by r²SCAN's step from its k-point to the true top, and the gap of 4.2 eV is HSE06's by our DFT code. These values leave out spin–orbit coupling, which narrows the ground state's gap by 0.09 eV.", "As the Fermi level rises through the gap, the defect's charge seems to go from +4 to +2, then −2. (+4/+2) lies 1.36 eV above the valence-band top and 2.79 eV below the conduction-band bottom. It takes more than one electron at once (negative U), and there the charge +3 lies 0.22 eV higher. (+2/−2) isn't settled: at a charge of +1, the search for a trapped electron found only one that has at most a quarter of its orbital on any one atom, and whose depth this method can't give. Such a carrier can still be a small polaron that one atom shares with its neighbours. By r²SCAN or r²SCAN+rVV10, with the self-interaction taken out, most that we examined had over two thirds of their orbital on seven atoms. Whatever that state's energy, the charges +2 and 0 cross 2.94 eV above the valence-band top and 1.22 eV below the conduction-band bottom. The charge of −2 may not be stable at all, since the state at a charge of +1 may lie lower.", "Counting from the valence-band top, the study from r²SCAN's energies, in the same gap, has (+4/+2) at 1.24 eV; (+2/−2) unsettled at 2.35 eV.", "At a charge of −2, it has 3 Te at 2.06 Å, where O had 2 Te at 1.88 to 2.13 Å, and lies 0.4 Å off the site. At a charge of +2, it has 1 O at 1.20 Å and 1 Te at 2.27 Å, where O had 2 Te at 1.88 to 2.13 Å, and lies 0.6 Å off the site, and one O atom has moved 1.6 Å towards the defect's site. At a charge of +4, it has 1 O at 1.13 Å, where O had 2 Te at 1.88 to 2.13 Å, and lies 0.6 Å off the site, and one O atom has moved 1.4 Å towards the defect's site.", "At a charge of +3, HSE06 leaves a force of 1.4 eV/Å, net of any in the perfect cell, on an atom of a localised state that misses being stable by 0.22 eV, so that state might gain up to some tenths of an eV by relaxing.", "These further numbers aren't settled. By HSE06's own states, at +4, +3, +2, 0, −1 and −2, (+2/−2) lies 1.69 eV below the conduction-band bottom.", "No charge more positive than +4 was calculated, though it may reach one, so a level may be missing. Only the nearest neighbours are listed, so longer bonds may be left out.", "HSE06 often makes so wide a gap too narrow, by a few tenths of an eV or, in the widest, by over 2 eV, so levels may lie further from one edge or both than is given, and one just inside the true gap may be missed.", "Another form of this crystal is 1 meV per atom lower, so this one may be unstable to a distortion that this supercell can't hold."]}, "run_times": {"this_property": ["Our DFT code, r²SCAN single point (12 atoms, 75 k-points): 4 s on 4 vCPUs (AMD EPYC).", "Our DFT code, HSE06 single point with band energies (12 atoms, 32 k-points, bands at 2 k-points): 31 s on 16 vCPUs (Intel Xeon).", "Our DFT code, r²SCAN single point with band energies (12 atoms, 108 k-points, bands at 4 k-points): 9 s on 4 vCPUs (Intel Xeon).", "Our DFT code, r²SCAN DFPT Γ-point phonons, permittivity and Born charges with their ground state (12 atoms, 75 k-points, 75-point k-mesh for the density and further k-points of its own for the field's response): 18 s on 16 vCPUs (AMD EPYC).", "pydefect, finite-size charge corrections, 34 runs: 2 to 4 s each on 4 vCPUs, summing to 74 s.", "Its runs, timed or not, include those on the perfect crystal, and the semilocal search for the defect's structures."]}}